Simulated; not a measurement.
{"formula": "K2BiPuS4", "space_group": "P2/m", "property": "orbital make-up of the electronic states", "method": {"name": "r²SCAN+rVV10, with Löwdin's projections of the states", "program": "our DFT code", "known_error": "In our tests on 61 crystals, our DFT code and VASP agreed within 0.05 eV on a centre and 1 point on a share nine times in ten, but another choice of orbitals often changes a share by 10 to 60% of itself, and typically moves a centre by 0.1 eV, or by 0.3 for an early metal's d and 0.7 for a metal's p."}, "notes": ["Our DFT code projects the states on free atoms' orbitals, made orthogonal by Löwdin's method, and our own script averages over energy, so counts and shares are approximate.", "A shell's centre is the mean energy of the middle 80% of its filled states, over all its element's atoms, and its marks are the means around their 10% and 90% points. Its count includes its share of the bonds, so a formally empty shell has one too.", "Energies are from the valence-band top, and states are counted down to −12 eV, or −17 for K 3p, Bi 6s, Bi 6p, Pu 6d and S 3p. A shell may have gaps between its marks, so its centre is a mean and needn't be a level. Weight in a distant band can pull a mark far out, and the centre too.", "In reality the 5f states of Pu are much changed by spin–orbit coupling and by correlation, which are left out, so their figures are only a rough guide.", "The shares of the highest filled and the lowest empty state are means over any states that are degenerate with them. Those within 0.3 eV can differ, since a flatter band nearby can outweigh that state.", "The rest of the states lies in shells that aren't named, such as most elements' outer s, or in no orbital, as between the atoms. Most metals' empty p shells aren't projected on, so their neighbours' counts and shares take in part of that weight.", "The d shell of Pu is wide enough to take in part of the neighbours' states, so its weight in the filled states can be too high.", "These states are calculated without spin–orbit coupling, which would split Bi 6p.", "The remaining notes are on the crystal's structure and ground state.", "A partly filled 5f shell has several states in r²SCAN, and a calculation can end in one that is up to 0.1 eV per atom above the lowest, with another gap and another ranking of the magnetic orders.", "r²SCAN puts the filled 5f levels of plutonium too high and the empty ones too low, so the real gap may be much wider than r²SCAN's.", "The ground state's two gaps alone don't show whether spin–orbit coupling has inverted the bands.", "With spin–orbit coupling a gap in r²SCAN+rVV10 is usually too narrow, unless the bands are inverted, so it needn't be nearer the real one than the gap without.", "r²SCAN+rVV10 can choose the wrong magnetic order, or give one to a crystal that really has none."], "caution": "The crystal's structure or ground state is in some doubt; see the notes after the results.", "values": {"filled_shells": {"K 3p": {"electrons_per_atom": 6.0, "centre_eV": -14.03, "lower_mark_eV": -14.2, "upper_mark_eV": -13.7}, "Bi 6s": {"electrons_per_atom": 2.0, "centre_eV": -10.39, "lower_mark_eV": -13.8, "upper_mark_eV": -2.9}, "Bi 6p": {"electrons_per_atom": 2.1, "centre_eV": null, "lower_mark_eV": null, "upper_mark_eV": -3.3}, "Pu 6d": {"electrons_per_atom": 2.0, "centre_eV": null, "lower_mark_eV": null, "upper_mark_eV": -2.0}, "Pu 5f": {"electrons_per_atom": 5.3, "centre_eV": -0.51, "lower_mark_eV": -2.1, "upper_mark_eV": 0.0}, "S 3p": {"electrons_per_atom": 4.8, "centre_eV": -2.7, "lower_mark_eV": -4.2, "upper_mark_eV": -1.7}}, "shares_within_0.3_eV_of_the_valence_band_top_percent": {"Pu 5f": 91, "S 3p": 7, "Pu 6d": 1, "Bi 6p": 1, "the rest": 1}, "shares_within_0.3_eV_of_the_conduction_band_bottom_percent": {"Pu 5f": 87, "S 3p": 8, "Bi 6p": 1, "the rest": 3}, "shares_of_the_highest_filled_state_percent": {"Pu 5f": 99, "S 3p": 1}, "shares_of_the_lowest_empty_state_percent": {"Pu 5f": 87, "Bi 6p": 4, "S 3p": 4, "the rest": 5}}, "structure": {"cell": {"a": 7.142, "b": 4.142, "c": 7.636, "beta": 108.17}, "sites": [["K", "1a", 0, 0, 0], ["K", "1e", 0.5, 0.5, 0], ["Bi", "1f", 0, 0.5, 0.5], ["Pu", "1g", 0.5, 0, 0.5], ["S", "2m", 0.2402, 0, 0.7112], ["S", "2n", 0.2671, 0.5, 0.2913]], "relaxed_in": "r²SCAN+rVV10", "starting_structure": "a calculated one from the Alexandria database"}, "ground_state": {"method": "r²SCAN+rVV10", "program": "our DFT code", "energy_above_hull_meV_per_atom": 0, "magnetic_order": "antiferromagnetic"}, "notes_on_the_results": {"notes": ["Part of Bi 6p lies far down, among the s bands, which pull its lower mark down to −11.7 eV, and can pull its centre too, which comes out at −4.81 eV, so neither is given as a value.", "Part of Pu 6d lies far down, among the s bands, which pull its lower mark down to −12.9 eV, and can pull its centre too, which comes out at −5.23 eV, so neither is given as a value.", "The highest energy at which K 3p holds most of the states is −13.74 eV, with no empty range between that and the next filled states.", "The remaining notes are on the crystal's structure and ground state.", "The ground state's moments on plutonium are the spins alone, without the orbital moments that spin–orbit coupling brings. The real moments on plutonium, and their order, may be quite different, or they may vanish."]}, "run_times": {"this_property": ["Our DFT code, r²SCAN+rVV10 single point with density of states (16 atoms, 4×4×4 k-mesh, 8×8×8 k-mesh for the density of states, spin-polarised): 91 s on 16 vCPUs (AMD EPYC)."]}}